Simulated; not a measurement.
{"formula": "KLiHg2I6", "space_group": "R-3", "property": "orbital make-up of the electronic states", "method": {"name": "r²SCAN+rVV10, with Löwdin's projections of the states", "program": "our DFT code", "known_error": "In our tests on 61 crystals, our DFT code and VASP agreed within 0.05 eV on a centre and 1 point on a share nine times in ten, but another choice of orbitals often changes a share by 10 to 60% of itself, and typically moves a centre by 0.1 eV, or by 0.3 for an early metal's d and 0.7 for a metal's p."}, "notes": ["Our DFT code projects the states on free atoms' orbitals, made orthogonal by Löwdin's method, and our own script averages over energy, so counts and shares are approximate.", "A shell's centre is the mean energy of the middle 80% of its filled states, over all its element's atoms, and its marks are the means around their 10% and 90% points. Its count includes its share of the bonds, so a formally empty shell has one too.", "Energies are from the valence-band top, and states are counted down to −17 eV. A shell may have gaps between its marks, so its centre is a mean and needn't be a level. Weight in a distant band can pull a mark far out, and the centre too.", "The shares of the highest filled and the lowest empty state are means over any states that are degenerate with them. Those within 0.3 eV can differ, since a flatter band nearby can outweigh that state.", "These states are calculated without spin–orbit coupling, which would split Hg 5d and I 5p.", "The remaining notes are on the crystal's structure and ground state.", "The gap of a halide in r²SCAN+rVV10 is typically 25 to 35% too narrow, by our tests.", "With spin–orbit coupling a gap in r²SCAN+rVV10 is usually too narrow, so it needn't be nearer the real one than the gap without."], "caution": "Some of these results are doubtful; see the notes after them.", "structure": {"cell": {"a": 7.893, "c": 22.119}, "sites": [["K", "3a", 0, 0, 0], ["Li", "3b", 0, 0, 0.5], ["Hg", "6c", 0, 0, 0.2428], ["I", "18f", 0.0055, 0.3044, 0.4211]], "relaxed_in": "r²SCAN+rVV10", "starting_structure": "a calculated one from the Alexandria database"}, "values": {"filled_shells": {"K 3p": {"electrons_per_atom": 6.0, "centre_eV": -12.62, "lower_mark_eV": -12.7, "upper_mark_eV": -12.3}, "Hg 5d": {"electrons_per_atom": 10.0, "centre_eV": -6.03, "lower_mark_eV": -6.2, "upper_mark_eV": -5.4}, "I 5p": {"electrons_per_atom": 5.5, "centre_eV": -1.18, "lower_mark_eV": -3.0, "upper_mark_eV": -0.3}}, "shares_within_0.3_eV_of_the_valence_band_top_percent": {"I 5p": 97, "Hg 5d": 2, "the rest": 1}, "shares_within_0.3_eV_of_the_conduction_band_bottom_percent": {"I 5p": 44, "Hg 5d": 1, "the rest": 55}, "shares_of_the_highest_filled_state_percent": {"I 5p": 96, "Hg 5d": 3, "the rest": 1}, "shares_of_the_lowest_empty_state_percent": {"I 5p": 35, "Hg 5d": 1, "the rest": 64}}, "ground_state": {"method": "r²SCAN+rVV10", "program": "our DFT code", "energy_above_hull_meV_per_atom": 41, "magnetic_order": "none"}, "notes_on_the_results": {"notes": ["The highest energy at which K 3p holds most of the states is −12.57 eV, and the next band begins 0.50 eV above that.", "The rest of the states lies in shells that aren't named, such as most elements' outer s, or in no orbital, as between the atoms. At the conduction-band bottom it is so large that the named shells are a poor description. Most metals' empty p shells aren't projected on, so their neighbours' counts and shares take in part of that weight."]}, "run_times": {"this_property": ["Our DFT code, r²SCAN+rVV10 single point with density of states (10 atoms, 4×4×4 k-mesh, 9×9×9 k-mesh for the density of states): 44 s on 16 vCPUs (Intel Xeon)."]}}